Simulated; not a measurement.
{"formula": "Tl2TiI5Br", "space_group": "I4mm", "property": "electric field gradients and quadrupole couplings", "method": {"name": "r²SCAN+rVV10", "program": "dft", "known_error": "In our tests on 74 crystals, 83 quadrupole couplings of various elements lay typically 10% from the measured ones, and within 25% four times in five, though small ones can be far off."}, "notes": ["The gradients are for atoms at rest. Vzz is the tensor's principal value of largest size. A coupling is the size of eQVzz/h, for the isotope's tabulated quadrupole moment Q (Stone, IAEA, INDC(NDS)-0833, 2021). A site's number counts its element's sites in the structure's order.", "Spin–orbit coupling is left out, which can move the gradients at and beside Tl and I. In our tests it moved some heavy elements' by next to nothing, and Bi's in Bi₂Se₃ by over half.", "We haven't compared a gradient at Tl with measurement, so the known error doesn't cover it.", "The remaining notes are on the crystal's structure and ground state.", "With spin–orbit coupling a gap in r²SCAN+rVV10 is usually too narrow, so it needn't be nearer the real one than the gap without."], "caution": "The crystal's structure or ground state is in some doubt; see the notes after the results.", "structure": {"cell": {"a": 7.966, "c": 10.319}, "sites": [["Tl", "4b", 0, 0.5, 0], ["Ti", "2a", 0, 0, 0.2726], ["I", "2a", 0, 0, 1.0113], ["I", "8c", 0.2448, 0.2448, 0.2658], ["Br", "2a", 0, 0, 0.5098]], "relaxed_in": "r²SCAN+rVV10", "starting_structure": "a calculated one from the Alexandria database"}, "values": {"sites": {"Tl": {"Vzz_1e21_V_per_m2": 2.26, "asymmetry": 0.32}, "Ti": {"Vzz_1e21_V_per_m2": -2.83, "asymmetry": 0.0, "isotope": "49Ti", "quadrupole_coupling_size_MHz": 16.9, "highest_NQR_line_MHz": 3.62}, "I1": {"Vzz_1e21_V_per_m2": 23.6, "asymmetry": 0.0, "isotope": "127I", "quadrupole_coupling_size_MHz": 393, "highest_NQR_line_MHz": 118}, "I2": {"Vzz_1e21_V_per_m2": 23.0, "asymmetry": 0.34, "isotope": "127I", "quadrupole_coupling_size_MHz": 383, "highest_NQR_line_MHz": 112}, "Br": {"Vzz_1e21_V_per_m2": 12.5, "asymmetry": 0.0, "Vzz_axis": "along c (towards a neighbouring Ti)", "isotope": "79Br", "quadrupole_coupling_size_MHz": 93.3, "highest_NQR_line_MHz": 46.6}}}, "ground_state": {"method": "r²SCAN+rVV10", "program": "dft", "energy_above_hull_meV_per_atom": 33, "magnetic_order": "none"}, "notes_on_the_results": {"notes": ["By Löwdin's projections, Br's p orbital along the axis of Vzz holds 1.71 electrons, and the two across it 1.82 each on average. These counts move charge from anions to cations, so they compare only between sites with like neighbours, and to about 0.03 electron. In our tests an imbalance of under 0.2 electron followed the gradient poorly.", "The remaining notes are on the crystal's structure and ground state.", "The crystal's relaxation moved far from the starting structure.", "The crystal's strongest bonds, judged by their lengths, formed layers before its relaxation, and now form a three-dimensional network.", "At its size, the gap in r²SCAN+rVV10 is typically 20 to 40% too narrow, by our tests, and can be under half the real one."]}, "run_times": {"this_property": ["r²SCAN+rVV10 single point with electric field gradients (9 atoms, 5×5×5 k-mesh): 56 s on 4 vCPUs (Intel Xeon).", "r²SCAN+rVV10 single point (9 atoms, 5×5×5 k-mesh): 71 s on 4 vCPUs (Intel Xeon).", "Together these used 8.5 vCPU-minutes."]}}